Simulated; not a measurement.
{"formula": "Ca2Ga2GeO7", "space_group": "P2_1", "property": "Seebeck coefficient against doping and temperature", "of": {"carriers": "electrons"}, "method": {"name": "Boltzmann equation at a constant relaxation time, on HSE06's bands with spin–orbit coupling, as our own script fitted them to its levels and r²SCAN's", "program": "The DFT code and BoltzTraP2 26.3.1", "known_error": "In our only tests with gaps over 1 eV in r²SCAN, on three oxides and TiCoSb, whose gaps reach 2.2 eV, it fell short of all 14 measured coefficients, typically by a third."}, "notes": ["BoltzTraP2 interpolated the bands from 116 k-points that symmetry leaves distinct, and misses further points near the edges by about 3 meV.", "Each mass is that of one parabolic band with as many electrons and the same conductivity or Seebeck coefficient.", "The values without an axis are for grains of all orientations side by side. In so low a symmetry the axes are the conductivity's principal ones, which are found anew at each doping and temperature.", "While one sign of carrier conducts, the coefficient depends on how the relaxation time changes with energy, and not on its length. The second set of values has scattering in proportion to the density of states, which in doped crystals missed measurements by more, nearly always falling short, and sometimes had the wrong sign.", "The highest power factor is sought among the dopings of 10¹⁷ to 10²¹ per cm³ that give the coefficient the carriers' own sign, and leave the Fermi level within 0.5 eV of the gap.", "Doping only moves the Fermi level in the static crystal's bands, which is crude at 10²¹ per cm³. Phonon drag and polarons are left out, and whether the crystal can be so doped or so heated isn't calculated.", "The remaining notes are on the crystal's structure and ground state.", "The gap in r²SCAN is typically 20 to 30% too narrow, by our tests."], "caution": "Some of these results are doubtful; see the notes after them.", "values": {"net_doping_per_cm3": [1e+18, 1e+19, 1e+20, 1e+21], "seebeck_coefficient_microvolt_per_K": {"300 K": [-377, -188, -57, null], "600 K": [-467, -272, -106, null], "900 K": [-521, -325, -146, null]}, "seebeck_coefficient_with_scattering_by_density_of_states_microvolt_per_K": {"300 K": [-328, -147, -35, null], "600 K": [-418, -225, -71, null], "900 K": [-470, -275, -104, null]}, "seebeck_coefficient_by_axis_microvolt_per_K": {"best conducting": {"300 K": [-377, -189, -57, null], "600 K": [-467, -273, -106, null], "900 K": [-521, -325, -146, null]}, "second": {"300 K": [-377, -189, -56, null], "600 K": [-467, -272, -107, null], "900 K": [-522, -326, -148, null]}, "third": {"300 K": [-376, -188, -57, null], "600 K": [-466, -272, -106, null], "900 K": [-520, -324, -144, null]}}, "conductivity_over_relaxation_time_1e18_per_ohm_m_s": {"300 K": [0.069, 0.68, 6.4, null], "600 K": [0.067, 0.66, 6.3, null], "900 K": [0.065, 0.64, 6.2, null]}, "conductivity_over_relaxation_time_by_axis_1e18_per_ohm_m_s": {"best conducting": {"300 K": [0.07, 0.7, 6.6, null], "600 K": [0.068, 0.68, 6.5, null], "900 K": [0.066, 0.66, 6.4, null]}, "second": {"300 K": [0.069, 0.69, 6.4, null], "600 K": [0.067, 0.67, 6.3, null], "900 K": [0.065, 0.65, 6.3, null]}, "third": {"300 K": [0.067, 0.66, 6.2, null], "600 K": [0.065, 0.64, 6.1, null], "900 K": [0.062, 0.62, 6.0, null]}}, "fermi_level_above_the_conduction_band_bottom_eV": {"300 K": [-0.05, 0.02, 0.19, null], "600 K": [-0.15, -0.02, 0.17, null], "900 K": [-0.27, -0.09, 0.15, null]}, "conductivity_mass_in_electron_masses": {"300 K": [0.41, 0.41, 0.44, null], "600 K": [0.42, 0.43, 0.45, null], "900 K": [0.44, 0.44, 0.45, null]}, "seebeck_mass_in_electron_masses": {"300 K": [0.4, 0.4, 0.41, null], "600 K": [0.41, 0.41, 0.42, null], "900 K": [0.41, 0.41, 0.42, null]}, "highest_power_factor_over_relaxation_time_1e10_W_per_m_K2_s": {"300 K": 2.6, "600 K": 7.3, "900 K": 13}, "doping_at_that_power_factor_per_cm3": {"300 K": 2e+19, "600 K": 7e+19, "900 K": 1e+20}, "seebeck_coefficient_at_that_power_factor_microvolt_per_K": {"300 K": -129, "600 K": -132, "900 K": -131}, "gap_of_these_bands_eV": 4.99}, "structure": {"cell": {"a": 5.183, "b": 7.878, "c": 7.905, "beta": 91.38}, "sites": [["Ca", "2a", 0.004, 0, 0.3942], ["Ca", "2a", 0.0259, 0.317, 0.0704], ["Ga", "2a", 0.4695, 0.5233, 0.8966], ["Ga", "2a", 0.497, 0.6673, 0.2558], ["Ge", "2a", 0.4519, 0.812, 0.6072], ["O", "2a", 0.1869, 0.024, 0.1109], ["O", "2a", 0.2168, 0.3074, 0.3912], ["O", "2a", 0.2901, 0.3332, 0.8206], ["O", "2a", 0.2979, 0.5661, 0.0931], ["O", "2a", 0.2815, 0.7479, 0.4204], ["O", "2a", 0.2994, 0.0097, 0.6331], ["O", "2a", 0.3025, 0.6859, 0.7609]], "relaxed_in": "r²SCAN", "starting_structure": "a calculated one from the Materials Project"}, "ground_state": {"method": "r²SCAN", "program": "dft", "energy_above_hull_meV_per_atom": 23, "magnetic_order": "none"}, "notes_on_the_results": {"notes": ["The bands are r²SCAN's, corrected by a fit to HSE06's own levels at 39 k-points. Near the edges the fit misses a point that is left out of it by about 3 meV, on average.", "The bands have a gap of 4.99 eV, against a gap of 3.91 eV in r²SCAN with spin–orbit coupling.", "Within 0.3 eV of their bottom, the conduction bands have minima at Γ (one valley).", "A null Seebeck coefficient at one doping is where the Fermi level would lie over 0.5 eV beyond the gap, which wasn't calculated."]}, "run_times": {"this_property": ["r²SCAN+SOC single point with band energies, 4 runs (24 atoms, 36 k-points): from 20 s (bands at 9 k-points) to 1.7 min (bands at 36 k-points) on 16 vCPUs, summing to 4.0 min.", "Gaussian-process model of a hybrid's correction to the bands, 3 runs: 1 to 2 s each on 4 vCPUs (AMD EPYC), summing to 5 s.", "HSE06+SOC single point with band energies, 5 runs (24 atoms, 16 k-points, bands at 6 k-points, light settings): 2.9 to 5.9 min each on 32 vCPUs (Intel Xeon), summing to 24 min.", "BoltzTraP2, band interpolation and Boltzmann transport (24 atoms, 34 bands, 116 irreducible k-points): 12 s on 4 vCPUs (AMD EPYC).", "BoltzTraP2, band interpolation and search for valleys (24 atoms, 34 bands, 116 irreducible k-points): 4 s on 4 vCPUs (AMD EPYC).", "Together these used 14 vCPU-hours."]}}